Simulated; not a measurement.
{"material": "amorphous In₆₇Hf₁₉Zn₁₄ oxide", "family": "amorphous oxide semiconductors", "design": {"base": "In", "second": "Hf", "second_percent": 19, "third": "Zn", "third_percent": 14, "fourth": null, "fourth_percent": 0}, "nominal_atomic_percent": {"Hf": 7.52, "In": 26.53, "O": 60.4, "Zn": 5.54}, "method": "One cell of this glass, which learned potentials quenched from the melt and DFT then relaxed. One cell's values scatter about the glass's. Springs kept the hot anions from pairing. So fast a quench leaves more disorder than a real glass has, and the composition may really crystallise or unmix. VASP then calculated the cells in r²SCAN+rVV10 at one k-point, without spin. A cell counts as relaxed if no force is over 0.15 eV/Å. A learned potential proposes how the ions follow a strain or a field, and directions in which it slides are pinned. That can leave one cell's modulus a fifth too high. The moduli are Voigt's averages, an upper bound. Neighbours are counted within 1.32 times the cation's usual distance to its three nearest anions, and their means are over the cations. The mean bond length averages each kind of bond's median. The formation energy is from the elements' crystals and molecules, whose runs had their own cutoff and k-meshes, with no correction. The electrons' responses are plain r²SCAN's. The spectrum is of independent electrons on a finer mesh, with the empty bands raised by HSE06's shift. Tauc's line is fitted where α is 30,000 to 200,000 per cm, and no gap is given where it ends well below the cells' lowest transitions. The index is at 633 nm, from ε∞ in a finite field, with that spectrum's dispersion.", "check_against_measurements": {"summary": "Against measurements on dense films and bulk glasses of oxides and oxynitrides, this method's mean error, and its root-mean-square error in a change, were: density 1% low and 5% (45 cases); Young's modulus 18% low and 21% (29 cases); index 1% high and 3% (34 cases); dielectric constant κ 3% low and 37% (76 cases); Tauc gap 13% low and 23% (31 cases, and 1 with no value). Over amorphous materials of all sorts, they were 1% high and 2% for 50 bond lengths, and 1% high and 13% for 53 coordination numbers. No formation energy or thermal conductivity was compared.", "properties": {"density": {"bar": "met", "least_change_taken_as_resolved": "12%"}, "Young's modulus": {"bar": "missed, with an error in a change of 21% (23% among films), against a bar of 11% and 64% for predicting no change", "least_change_taken_as_resolved": "26%"}, "refractive index": {"bar": "missed, with an error in a change of 4.1% among films, against a bar of 3.5% and 19% for predicting no change", "least_change_taken_as_resolved": "7%"}, "dielectric constant κ": {"bar": "missed, with an error in a change of 37% (45% among films), against a bar of 15% and 90% for predicting no change", "least_change_taken_as_resolved": "57%"}, "mean bond length": {"bar": "missed, with an error in a change of 2.7% among films, against a bar of 2% and 22% for predicting no change", "least_change_taken_as_resolved": "4%"}, "mean coordination number": {"bar": "missed, with an error in a change of 13% (15% among films), against a bar of 10% and 69% for predicting no change", "least_change_taken_as_resolved": "17%"}}}, "atoms_in_the_cell": {"Hf": 7, "In": 26, "O": 59, "Zn": 6}, "density_g_per_cm3": 7.327, "youngs_modulus_gpa": 113.869, "mean_coordination": 5.59, "mean_bond_length_angstrom": 2.13, "formation_energy_ev_per_atom": -2.167, "bulk_modulus_gpa": 114.772, "shear_modulus_gpa": 42.659, "failures": [], "structure_from_the_learned_potential": {"cubic_cell_side_angstrom": 10.826, "positions_angstrom": {"Hf": [[10.677, 8.944, 3.333], [1.577, 1.753, 3.294], [6.051, 4.681, 0.891], [8.248, 6.533, 3.315], [8.794, 5.892, 9.272], [0.779, 4.946, 3.549], [6.991, 0.232, 0.588]], "In": [[9.333, 5.889, 6.209], [2.614, 7.851, 4.478], [0.805, 8.048, 8.641], [0.485, 6.767, 1.081], [10.043, 2.824, 6.281], [3.767, 1.702, 0.566], [9.528, 1.243, 3.586], [7.247, 0.527, 6.141], [6.554, 4.386, 6.25], [2.097, 2.359, 8.153], [5.474, 7.431, 2.056], [7.089, 9.388, 8.698], [4.48, 10.31, 2.893], [3.021, 5.241, 10.52], [10.044, 0.163, 8.901], [6.558, 2.079, 3.306], [3.708, 9.466, 7.212], [6.033, 7.661, 5.956], [0.481, 3.26, 0.16], [8.11, 2.916, 9.103], [5.696, 6.494, 9.044], [3.06, 5.587, 6.927], [4.004, 1.623, 5.744], [4.072, 4.622, 4.16], [0.932, 10.808, 0.646], [5.487, 1.484, 8.771]], "O": [[9.155, 10.121, 4.389], [7.269, 6.206, 7.297], [7.498, 7.528, 9.621], [2.422, 5.804, 4.91], [0.304, 0.147, 2.697], [0.913, 9.888, 9.602], [9.843, 5.536, 2.505], [2.599, 0.39, 6.906], [3.656, 8.326, 2.607], [4.048, 5.325, 8.657], [0.406, 1.522, 4.999], [7.472, 9.238, 6.622], [3.541, 1.542, 9.367], [9.523, 7.463, 4.787], [6.992, 4.887, 9.856], [7.25, 3.647, 2.142], [10.123, 6.733, 7.923], [7.288, 6.379, 1.516], [3.25, 0.865, 3.935], [9.884, 7.027, 10.5], [6.805, 2.058, 10.45], [4.346, 3.72, 0.469], [5.268, 0.414, 6.946], [6.687, 7.789, 3.958], [8.434, 9.986, 10.398], [0.158, 1.747, 7.755], [3.099, 10.477, 1.055], [7.86, 5.184, 4.796], [10.396, 1.392, 10.606], [2.047, 7.208, 10.412], [4.876, 6.457, 0.203], [3.07, 3.342, 6.585], [0.757, 8.829, 1.481], [1.831, 1.975, 1.259], [9.068, 4.18, 7.696], [10.724, 4.56, 5.32], [8.945, 8.318, 2.345], [8.316, 2.096, 5.154], [9.396, 4.159, 10.525], [1.652, 3.964, 9.435], [8.052, 0.905, 2.195], [4.288, 8.788, 5.301], [6.237, 9.438, 1.741], [1.424, 4.919, 1.301], [10.581, 3.013, 2.75], [8.158, 0.8, 8.098], [6.49, 2.901, 7.63], [4.961, 5.735, 5.82], [2.328, 3.575, 3.604], [5.053, 5.419, 2.616], [2.38, 7.692, 7.265], [5.285, 8.281, 7.952], [6.214, 0.18, 4.255], [1.182, 9.306, 4.799], [0.951, 7.015, 3.24], [5.34, 1.164, 1.787], [10.535, 9.613, 7.299], [5.746, 10.492, 9.839], [5.367, 3.039, 4.786]], "Zn": [[9.312, 8.955, 6.03], [9.07, 3.923, 1.699], [0.879, 10.733, 6.136], [8.45, 8.174, 0.475], [2.759, 8.599, 0.774], [7.478, 9.602, 3.399]]}}, "structure_relaxed_by_dft": {"cubic_cell_side_angstrom": 10.808, "positions_angstrom": {"Hf": [[10.66, 8.913, 3.327], [1.578, 1.746, 3.292], [6.06, 4.651, 0.872], [8.217, 6.487, 3.292], [8.781, 5.89, 9.226], [0.799, 4.946, 3.532], [6.977, 0.254, 0.605]], "In": [[9.333, 5.881, 6.174], [2.611, 7.844, 4.485], [0.795, 8.028, 8.648], [0.458, 6.75, 1.062], [10.021, 2.822, 6.262], [3.768, 1.685, 0.578], [9.521, 1.238, 3.587], [7.229, 0.516, 6.127], [6.548, 4.384, 6.248], [2.064, 2.335, 8.14], [5.465, 7.415, 2.03], [7.065, 9.395, 8.682], [4.477, 10.28, 2.911], [3.02, 5.231, 10.496], [10.012, 0.146, 8.905], [6.555, 2.09, 3.324], [3.687, 9.452, 7.21], [6.02, 7.659, 5.944], [0.495, 3.26, 0.157], [8.115, 2.906, 9.097], [5.685, 6.495, 9.025], [3.038, 5.565, 6.92], [3.987, 1.62, 5.743], [4.078, 4.622, 4.151], [0.938, 10.785, 0.65], [5.461, 1.51, 8.761]], "O": [[9.143, 10.106, 4.392], [7.284, 6.207, 7.281], [7.49, 7.533, 9.584], [2.412, 5.791, 4.894], [0.307, 0.139, 2.693], [0.93, 9.885, 9.588], [9.834, 5.531, 2.482], [2.578, 0.395, 6.912], [3.649, 8.291, 2.614], [4.052, 5.307, 8.637], [0.41, 1.526, 4.998], [7.453, 9.225, 6.603], [3.516, 1.557, 9.361], [9.495, 7.448, 4.748], [6.987, 4.881, 9.821], [7.254, 3.664, 2.161], [10.143, 6.691, 7.882], [7.287, 6.376, 1.47], [3.244, 0.852, 3.938], [9.892, 7.064, 10.418], [6.785, 2.094, 10.46], [4.337, 3.712, 0.473], [5.256, 0.417, 6.947], [6.669, 7.753, 3.941], [8.425, 9.993, 10.393], [0.119, 1.732, 7.751], [3.105, 10.447, 1.072], [7.856, 5.146, 4.782], [10.375, 1.401, 10.591], [2.044, 7.186, 10.39], [4.863, 6.439, 0.2], [3.029, 3.338, 6.574], [0.752, 8.805, 1.475], [1.83, 1.966, 1.258], [9.053, 4.174, 7.673], [10.71, 4.545, 5.289], [8.926, 8.3, 2.34], [8.285, 2.094, 5.143], [9.396, 4.177, 10.493], [1.64, 3.971, 9.396], [8.051, 0.933, 2.19], [4.283, 8.806, 5.288], [6.23, 9.428, 1.741], [1.423, 4.906, 1.299], [10.58, 3.006, 2.744], [8.131, 0.787, 8.087], [6.491, 2.899, 7.622], [4.946, 5.736, 5.821], [2.34, 3.566, 3.592], [5.093, 5.402, 2.616], [2.371, 7.674, 7.261], [5.267, 8.282, 7.944], [6.205, 0.173, 4.249], [1.162, 9.282, 4.811], [0.947, 7.005, 3.235], [5.34, 1.166, 1.808], [10.493, 9.58, 7.316], [5.733, 10.507, 9.835], [5.353, 3.034, 4.796]], "Zn": [[9.296, 8.926, 6.023], [9.076, 3.889, 1.684], [0.854, 10.709, 6.145], [8.429, 8.161, 0.467], [2.747, 8.562, 0.794], [7.476, 9.566, 3.396]]}}, "run_times": ["melt and quench on the learned potential PET-MAD-S 1.6 (with VASP's single points, to correct its pressure), 6 runs (96 to 99 atoms): 1,972 to 6,749 s each on 16 vCPUs (AMD EPYC, Intel Xeon).", "r²SCAN+rVV10 relaxation in VASP, 6 runs (96 to 99 atoms): 879 to 9,755 s each on 16 vCPUs (AMD EPYC).", "r²SCAN response to a field in VASP, 3 runs (98 to 99 atoms): 2,125 to 3,785 s each on 16 vCPUs (AMD EPYC).", "r²SCAN+rVV10 force constants in VASP, 3 runs (98 to 99 atoms): 1,556 to 2,101 s each on 16 vCPUs (AMD EPYC).", "r²SCAN+rVV10 elastic constants in VASP, 5 runs (96 to 99 atoms): 2,733 to 3,919 s each on 16 vCPUs (AMD EPYC).", "HSE06 levels in VASP, 3 runs (98 to 99 atoms): 282 to 407 s each on 16 vCPUs (AMD EPYC).", "r²SCAN optical spectrum in VASP, 3 runs (98 to 99 atoms): 1,667 to 2,605 s each on 16 vCPUs (AMD EPYC, Intel Xeon)."]}